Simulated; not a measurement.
{"formula": "VMoRu", "space_group": "P4/nmm", "property": "Mössbauer parameters", "of": {"nucleus": "99Ru"}, "method": {"name": "r²SCAN", "program": "dft", "known_error": "In our tests its isomer shifts missed 11 measured ones by 0.06 mm/s on average, of a range of 1.9."}, "notes": ["The parameters are for atoms at rest. Velocities are for the γ ray of 89.4 keV. The coupling is eQVzz, for the excited level's tabulated quadrupole moment Q of +231 mb (Stone, IAEA, INDC(NDS)-0833, 2021).", "The isomer shift is against Ru metal, from the density at the nucleus by a straight line that is fitted to the measured shifts of 11 sites. Four of those are complex ions, which we calculated in salts of our own choice. We haven't compared this nucleus's calculated couplings with measured ones."], "values": {"sites": {"Ru": {"isomer_shift_mm_per_s": -0.04, "quadrupole_coupling_mm_per_s": -0.07, "Vzz_1e21_V_per_m2": -0.94, "asymmetry": 0, "Vzz_axis": "along c"}}}, "structure": {"origin_choice": 2, "cell": {"a": 3.032, "c": 9.271}, "sites": [["V", "2c", 0.25, 0.25, 0.2424], ["Mo", "2c", 0.25, 0.25, 0.5828], ["Ru", "2c", 0.25, 0.25, 0.8994]], "relaxed_in": "r²SCAN", "starting_structure": "a calculated one from the Alexandria database"}, "ground_state": {"method": "r²SCAN", "program": "dft", "energy_above_hull_meV_per_atom": 85, "magnetic_order": "none"}, "notes_on_the_results": {"notes": ["By Löwdin's projections, Ru's d orbitals hold 7.32 electrons, and dxy + dx²−y² − (dxz + dyz)/2 − dz² is +0.01, with z along the axis of Vzz. These counts move charge from anions to cations, so they compare only between sites with like neighbours, and to about 0.03 electron. A positive imbalance makes Vzz more positive, but uneven p orbitals, which aren't counted, often outweigh it."]}, "run_times": {"this_property": ["r²SCAN single point with electric field gradients (6 atoms, 4,332 k-points): 10 s on 16 vCPUs (Intel Xeon).", "r²SCAN single point with electric field gradients (6 atoms, 2,250 k-points): 13 s on 4 vCPUs (AMD EPYC).", "r²SCAN single point (6 atoms, 1,014 k-points): 9 s on 4 vCPUs (AMD EPYC).", "Together these used 4.1 vCPU-minutes."]}}